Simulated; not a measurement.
{"series": "Hf on Zn in Zn₂SnO₄", "what_changes": "the dopant's concentration, and with it the shape of its ordered array", "about": "These values are gathered from the members' own records, and the series may have further members that aren't given here. A pair of members is compared in the methods that have both. The methods disagree on it if two put it in opposite orders, each by more than any stated margin, and it's otherwise too close to tell if one is within that margin. Signs are counted likewise. A percentage is null where the mean size is within the margin. Agreement between methods doesn't show that they're right.", "quantities": [{"quantity": "free electrons for each dopant, with holes negative", "methods_and_checks": ["Plane-wave PAW calculations in VASP 6.6.1 (our patched build) of ordered supercells with the undoped lattice, on r²SCAN's structures (with rVV10 in a layered host), with no spin–orbit coupling. Our own script unfolds their bands onto the host's."], "members": [{"member": "3.12% of the Zn sites (7.7×10²⁰ cm⁻³)", "note": "It takes the site Zn 4a, beside 6 O.", "r²SCAN": 2.0, "TASK": 2.0, "LAK": 2.0}, {"member": "6.25% of the Zn sites (1.5×10²¹ cm⁻³)", "note": "It takes the site Zn 4a, beside 6 O. Another site or form lies close, and the other methods might prefer it.", "HSE06": 2.0, "r²SCAN": 2.0, "TASK": 2.0, "LAK": 2.0}, {"member": "12.5% of the Zn sites (3.1×10²¹ cm⁻³)", "note": "It takes the site Zn 4a, beside 6 O. It lowers its site's symmetry to the point group 1. Another site or form lies close, and the other methods might prefer it. In HSE06, r²SCAN, TASK and LAK a band edge isn't well defined.", "HSE06": 0.0, "r²SCAN": 0.0, "TASK": 0.0, "LAK": 0.0}], "agreement": {"margin": 0.15, "all methods": {"on_each_member's_sign": {"agree": 2, "disagree": 0, "too_close_to_tell": 1}, "on_each_pair's_order": {"agree": 2, "disagree": 0, "too_close_to_tell": 1}}, "TASK against r²SCAN": {"on_each_member's_sign": {"agree": 2, "disagree": 0, "too_close_to_tell": 1}, "on_each_pair's_order": {"agree": 2, "disagree": 0, "too_close_to_tell": 1}, "mean_difference": 0.0, "mean_absolute_difference_as_percent_of_the_mean_size": 0.0, "mean_absolute_difference_in_changes_between_members_as_percent_of_their_mean_size": 0.0}, "LAK against r²SCAN": {"on_each_member's_sign": {"agree": 2, "disagree": 0, "too_close_to_tell": 1}, "on_each_pair's_order": {"agree": 2, "disagree": 0, "too_close_to_tell": 1}, "mean_difference": 0.0, "mean_absolute_difference_as_percent_of_the_mean_size": 0.0, "mean_absolute_difference_in_changes_between_members_as_percent_of_their_mean_size": 0.0}, "HSE06 against r²SCAN": {"on_each_member's_sign": {"agree": 1, "disagree": 0, "too_close_to_tell": 1}, "on_each_pair's_order": {"agree": 1, "disagree": 0}, "mean_difference": 0.0, "mean_absolute_difference_as_percent_of_the_mean_size": 0.0, "mean_absolute_difference_in_changes_between_members_as_percent_of_their_mean_size": 0.0}}}, {"quantity": "the change in the gap between the host's band edges, at the undoped lattice, in eV", "methods_and_checks": ["Plane-wave PAW calculations in VASP 6.6.1 (our patched build) of ordered supercells with the undoped lattice, on r²SCAN's structures (with rVV10 in a layered host), with no spin–orbit coupling. Our own script unfolds their bands onto the host's. None of these functionals has the carriers' dynamical screening, which narrows a real doped crystal's gap, and only the hybrid has part of their exchange. The gap's narrowing by carriers missed our check: for Si in β-Ga₂O₃ and Zn in GaAs, HSE06 gave only about 12% of that inferred from measurements, and the meta-GGAs about 5%. It missed our check on the differences between one host's dopants. The array's shape matters. For 147 dopants in two shapes of cell, scaled to one concentration, r²SCAN's change of gap differed by a median of 0.012 eV (28% of it), and for one in ten by over 0.04 eV, or more than its own size. The edges are the host's own, at 0.56 of the way from Γ to Z and at Γ, and each is the mean of any states that the dopant splits, at one k-point of the cell. Its own states, a split-off one or another valley may lie further into the gap."], "members": [{"member": "3.12% of the Zn sites (7.7×10²⁰ cm⁻³)", "note": "It takes the site Zn 4a, beside 6 O.", "r²SCAN": -0.042, "TASK": -0.084, "LAK": -0.039}, {"member": "6.25% of the Zn sites (1.5×10²¹ cm⁻³)", "note": "It takes the site Zn 4a, beside 6 O. Another site or form lies close, and the other methods might prefer it.", "HSE06": -0.235, "r²SCAN": 0.001, "TASK": -0.073, "LAK": 0.01}, {"member": "12.5% of the Zn sites (3.1×10²¹ cm⁻³)", "note": "It takes the site Zn 4a, beside 6 O. It lowers its site's symmetry to the point group 1. Another site or form lies close, and the other methods might prefer it. In HSE06, r²SCAN, TASK and LAK a band edge isn't well defined."}], "agreement": {"margin": 0.01, "all methods": {"on_each_member's_sign": {"agree": 1, "disagree": 0, "too_close_to_tell": 1}, "on_each_pair's_order": {"agree": 1, "disagree": 0}}, "TASK against r²SCAN": {"on_each_member's_sign": {"agree": 1, "disagree": 0, "too_close_to_tell": 1}, "on_each_pair's_order": {"agree": 1, "disagree": 0}, "mean_difference": -0.058, "mean_absolute_difference_as_percent_of_the_mean_size": 269.8, "mean_absolute_difference_in_changes_between_members_as_percent_of_their_mean_size": 74.4}, "LAK against r²SCAN": {"on_each_member's_sign": {"agree": 1, "disagree": 0, "too_close_to_tell": 1}, "on_each_pair's_order": {"agree": 1, "disagree": 0}, "mean_difference": 0.006, "mean_absolute_difference_as_percent_of_the_mean_size": 27.9, "mean_absolute_difference_in_changes_between_members_as_percent_of_their_mean_size": 14.0}}}, {"quantity": "the change in the gap once the lattice is free, in eV", "methods_and_checks": ["Plane-wave PAW calculations in VASP 6.6.1 (our patched build) of ordered supercells with the undoped lattice, on r²SCAN's structures (with rVV10 in a layered host), with no spin–orbit coupling. Our own script unfolds their bands onto the host's. None of these functionals has the carriers' dynamical screening, which narrows a real doped crystal's gap, and only the hybrid has part of their exchange. The gap's narrowing by carriers missed our check: for Si in β-Ga₂O₃ and Zn in GaAs, HSE06 gave only about 12% of that inferred from measurements, and the meta-GGAs about 5%. It missed our check on the differences between one host's dopants. The array's shape matters. For 147 dopants in two shapes of cell, scaled to one concentration, r²SCAN's change of gap differed by a median of 0.012 eV (28% of it), and for one in ten by over 0.04 eV, or more than its own size. The edges are the host's own, at 0.56 of the way from Γ to Z and at Γ, and each is the mean of any states that the dopant splits, at one k-point of the cell. Its own states, a split-off one or another valley may lie further into the gap. To that is added the undoped host's change of gap, in r²SCAN, under the strain that would free the doped cell."], "members": [{"member": "3.12% of the Zn sites (7.7×10²⁰ cm⁻³)", "note": "It takes the site Zn 4a, beside 6 O.", "r²SCAN": -0.099, "TASK": -0.141, "LAK": -0.095}, {"member": "6.25% of the Zn sites (1.5×10²¹ cm⁻³)", "note": "It takes the site Zn 4a, beside 6 O. Another site or form lies close, and the other methods might prefer it.", "HSE06": -0.345, "r²SCAN": -0.11, "TASK": -0.184, "LAK": -0.101}, {"member": "12.5% of the Zn sites (3.1×10²¹ cm⁻³)", "note": "It takes the site Zn 4a, beside 6 O. It lowers its site's symmetry to the point group 1. Another site or form lies close, and the other methods might prefer it. In HSE06, r²SCAN, TASK and LAK a band edge isn't well defined."}], "agreement": {"margin": 0.01, "all methods": {"on_each_member's_sign": {"agree": 2, "disagree": 0}, "on_each_pair's_order": {"agree": 0, "disagree": 0, "too_close_to_tell": 1}}, "TASK against r²SCAN": {"on_each_member's_sign": {"agree": 2, "disagree": 0}, "on_each_pair's_order": {"agree": 1, "disagree": 0}, "mean_difference": -0.058, "mean_absolute_difference_as_percent_of_the_mean_size": 55.5, "mean_absolute_difference_in_changes_between_members_as_percent_of_their_mean_size": 290.9}, "LAK against r²SCAN": {"on_each_member's_sign": {"agree": 2, "disagree": 0}, "on_each_pair's_order": {"agree": 0, "disagree": 0, "too_close_to_tell": 1}, "mean_difference": 0.0065, "mean_absolute_difference_as_percent_of_the_mean_size": 6.2, "mean_absolute_difference_in_changes_between_members_as_percent_of_their_mean_size": 45.5}}}, {"quantity": "the Fermi level's depth into the conduction band, in eV", "methods_and_checks": ["Plane-wave PAW calculations in VASP 6.6.1 (our patched build) of ordered supercells with the undoped lattice, on r²SCAN's structures (with rVV10 in a layered host), with no spin–orbit coupling. Our own script unfolds their bands onto the host's. The rise of the absorption edge, or of the Fermi level over the valence edge, missed our check: for 10 donors in oxides and GaN, HSE06's was always above the measured one, by a median of 0.24 eV, or 82%, and the meta-GGAs' by 0.23 to 0.29 eV. It had the right order in 39 of the 41 pairs of one lab's samples that differ by over 0.05 eV. Between two shapes of cell, for 120 donors and acceptors in r²SCAN, the dopant's effect on the Fermi level differed by a median of 0.006 eV (2% of its depth), and for one in ten by over 0.04 eV (9%). Its effect on the mass differed by under 4% of the mass for nine in ten."], "members": [{"member": "3.12% of the Zn sites (7.7×10²⁰ cm⁻³)", "note": "It takes the site Zn 4a, beside 6 O.", "r²SCAN": 1.368, "TASK": 1.276, "LAK": 1.347}, {"member": "6.25% of the Zn sites (1.5×10²¹ cm⁻³)", "note": "It takes the site Zn 4a, beside 6 O. Another site or form lies close, and the other methods might prefer it.", "HSE06": 1.974, "r²SCAN": 1.838, "TASK": 1.736, "LAK": 1.828}], "agreement": {"margin": 0.03, "all methods": {"on_each_member's_sign": {"agree": 2, "disagree": 0}, "on_each_pair's_order": {"agree": 1, "disagree": 0}}, "TASK against r²SCAN": {"on_each_member's_sign": {"agree": 2, "disagree": 0}, "on_each_pair's_order": {"agree": 1, "disagree": 0}, "mean_difference": -0.097, "mean_absolute_difference_as_percent_of_the_mean_size": 6.1, "mean_absolute_difference_in_changes_between_members_as_percent_of_their_mean_size": 2.1}, "LAK against r²SCAN": {"on_each_member's_sign": {"agree": 2, "disagree": 0}, "on_each_pair's_order": {"agree": 1, "disagree": 0}, "mean_difference": -0.0155, "mean_absolute_difference_as_percent_of_the_mean_size": 1.0, "mean_absolute_difference_in_changes_between_members_as_percent_of_their_mean_size": 2.3}}}, {"quantity": "the electrons' optical mass, in free electron masses", "methods_and_checks": ["Plane-wave PAW calculations in VASP 6.6.1 (our patched build) of ordered supercells with the undoped lattice, on r²SCAN's structures (with rVV10 in a layered host), with no spin–orbit coupling. Our own script unfolds their bands onto the host's. The masses missed our check against measured plasma energies: for 10 pairs of host and dopant, HSE06's median error was 32%, and the meta-GGAs' 19 to 34%. In HSE06, Mo in In₂O₃ got no mass, and counts as a miss. P in Ge was within 1%, Sn in In₂O₃ about 10% too light, C in GaAs 45% too heavy, and Nb in SrTiO₃ 65% too light. Two labs' masses for Al in ZnO themselves differ by a factor of 1.8. Between two shapes of cell, for 120 donors and acceptors in r²SCAN, the dopant's effect on the Fermi level differed by a median of 0.006 eV (2% of its depth), and for one in ten by over 0.04 eV (9%). Its effect on the mass differed by under 4% of the mass for nine in ten."], "members": [{"member": "3.12% of the Zn sites (7.7×10²⁰ cm⁻³)", "note": "It takes the site Zn 4a, beside 6 O.", "r²SCAN": 0.474, "TASK": 0.49, "LAK": 0.47}, {"member": "6.25% of the Zn sites (1.5×10²¹ cm⁻³)", "note": "It takes the site Zn 4a, beside 6 O. Another site or form lies close, and the other methods might prefer it.", "HSE06": 0.57, "r²SCAN": 0.627, "TASK": 0.654, "LAK": 0.61}], "agreement": {"margin": 0.05, "all methods": {"on_each_member's_sign": {"agree": 2, "disagree": 0}, "on_each_pair's_order": {"agree": 1, "disagree": 0}}, "TASK against r²SCAN": {"on_each_member's_sign": {"agree": 2, "disagree": 0}, "on_each_pair's_order": {"agree": 1, "disagree": 0}, "mean_difference": 0.0215, "mean_absolute_difference_as_percent_of_the_mean_size": 3.9, "mean_absolute_difference_in_changes_between_members_as_percent_of_their_mean_size": 7.2}, "LAK against r²SCAN": {"on_each_member's_sign": {"agree": 2, "disagree": 0}, "on_each_pair's_order": {"agree": 1, "disagree": 0}, "mean_difference": -0.0105, "mean_absolute_difference_as_percent_of_the_mean_size": 1.9, "mean_absolute_difference_in_changes_between_members_as_percent_of_their_mean_size": 8.5}}}, {"quantity": "the electrons' optical mass over that of the undoped host's rigid bands with as many, less one, in %", "methods_and_checks": ["Plane-wave PAW calculations in VASP 6.6.1 (our patched build) of ordered supercells with the undoped lattice, on r²SCAN's structures (with rVV10 in a layered host), with no spin–orbit coupling. Our own script unfolds their bands onto the host's. Between two shapes of cell, for 120 donors and acceptors in r²SCAN, the dopant's effect on the Fermi level differed by a median of 0.006 eV (2% of its depth), and for one in ten by over 0.04 eV (9%). Its effect on the mass differed by under 4% of the mass for nine in ten."], "members": [{"member": "3.12% of the Zn sites (7.7×10²⁰ cm⁻³)", "note": "It takes the site Zn 4a, beside 6 O.", "r²SCAN": 2.0, "TASK": 1.0, "LAK": 2.0}, {"member": "6.25% of the Zn sites (1.5×10²¹ cm⁻³)", "note": "It takes the site Zn 4a, beside 6 O. Another site or form lies close, and the other methods might prefer it.", "HSE06": 2.0, "r²SCAN": 7.0, "TASK": 7.0, "LAK": 7.0}], "agreement": {"margin": 8.0, "all methods": {"on_each_member's_sign": {"agree": 0, "disagree": 0, "too_close_to_tell": 2}, "on_each_pair's_order": {"agree": 0, "disagree": 0, "too_close_to_tell": 1}}, "TASK against r²SCAN": {"on_each_member's_sign": {"agree": 0, "disagree": 0, "too_close_to_tell": 2}, "on_each_pair's_order": {"agree": 0, "disagree": 0, "too_close_to_tell": 1}, "mean_difference": -0.5, "mean_absolute_difference_as_percent_of_the_mean_size": null, "mean_absolute_difference_in_changes_between_members_as_percent_of_their_mean_size": null}, "LAK against r²SCAN": {"on_each_member's_sign": {"agree": 0, "disagree": 0, "too_close_to_tell": 2}, "on_each_pair's_order": {"agree": 0, "disagree": 0, "too_close_to_tell": 1}, "mean_difference": 0.0, "mean_absolute_difference_as_percent_of_the_mean_size": null, "mean_absolute_difference_in_changes_between_members_as_percent_of_their_mean_size": null}}}, {"quantity": "the rise of the vertical absorption edge with electrons, at the undoped lattice, in eV", "methods_and_checks": ["Plane-wave PAW calculations in VASP 6.6.1 (our patched build) of ordered supercells with the undoped lattice, on r²SCAN's structures (with rVV10 in a layered host), with no spin–orbit coupling. Our own script unfolds their bands onto the host's. None of these functionals has the carriers' dynamical screening, which narrows a real doped crystal's gap, and only the hybrid has part of their exchange. The rise of the absorption edge, or of the Fermi level over the valence edge, missed our check: for 10 donors in oxides and GaN, HSE06's was always above the measured one, by a median of 0.24 eV, or 82%, and the meta-GGAs' by 0.23 to 0.29 eV. It had the right order in 39 of the 41 pairs of one lab's samples that differ by over 0.05 eV."], "members": [{"member": "3.12% of the Zn sites (7.7×10²⁰ cm⁻³)", "note": "It takes the site Zn 4a, beside 6 O.", "r²SCAN": 1.319, "TASK": 1.184, "LAK": 1.302}, {"member": "6.25% of the Zn sites (1.5×10²¹ cm⁻³)", "note": "It takes the site Zn 4a, beside 6 O. Another site or form lies close, and the other methods might prefer it.", "HSE06": 1.735, "r²SCAN": 1.831, "TASK": 1.653, "LAK": 1.832}], "agreement": {"margin": 0.03, "all methods": {"on_each_member's_sign": {"agree": 2, "disagree": 0}, "on_each_pair's_order": {"agree": 1, "disagree": 0}}, "TASK against r²SCAN": {"on_each_member's_sign": {"agree": 2, "disagree": 0}, "on_each_pair's_order": {"agree": 1, "disagree": 0}, "mean_difference": -0.156, "mean_absolute_difference_as_percent_of_the_mean_size": 9.9, "mean_absolute_difference_in_changes_between_members_as_percent_of_their_mean_size": 8.4}, "LAK against r²SCAN": {"on_each_member's_sign": {"agree": 2, "disagree": 0}, "on_each_pair's_order": {"agree": 1, "disagree": 0}, "mean_difference": -0.008, "mean_absolute_difference_as_percent_of_the_mean_size": 0.6, "mean_absolute_difference_in_changes_between_members_as_percent_of_their_mean_size": 3.5}}}, {"quantity": "the lattice's mean linear strain over the dopants' density, in Å³", "methods_and_checks": ["r²SCAN in VASP 6.6.1 (our patched build): the stress of an ordered supercell, relaxed at the undoped lattice, over the host's stiffness. Against measured lattices, for 17 dopants in Si, Ge, diamond, GaAs, GaSb and two oxides, the median error in the strain over the dopants' density was 0.25 Å³, or 9%, with every sign right, which passed our check. In those oxides, Nb's in SrTiO₃ was 1% too large, and Sn's in In₂O₃ 37% too small. It has no layered host."], "members": [{"member": "3.12% of the Zn sites (7.7×10²⁰ cm⁻³)", "note": "It takes the site Zn 4a, beside 6 O.", "r²SCAN": 5.75}, {"member": "6.25% of the Zn sites (1.5×10²¹ cm⁻³)", "note": "It takes the site Zn 4a, beside 6 O. Another site or form lies close, and the other methods might prefer it.", "r²SCAN": 5.64}, {"member": "12.5% of the Zn sites (3.1×10²¹ cm⁻³)", "note": "It takes the site Zn 4a, beside 6 O. It lowers its site's symmetry to the point group 1. Another site or form lies close, and the other methods might prefer it. In HSE06, r²SCAN, TASK and LAK a band edge isn't well defined.", "r²SCAN": 4.49}]}]}